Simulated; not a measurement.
{"formula": "Na2CeCu2Se4", "space_group": "C2/m", "property": "spin–orbit splittings at the band edges", "method": {"name": "r²SCAN with spin–orbit coupling", "program": "dft", "known_error": "In our tests on 11 semiconductors with no atom heavier than tellurium, r²SCAN's split-off energies were typically 5% under the measured ones (in Carrier and Wei, arXiv:cond-mat/0403409), while its gaps are usually too narrow, and its spin splittings have had only one test against measurement (Sakano et al., arXiv:1205.3005)."}, "notes": ["The bands, and so the gap, were made self-consistent with spin–orbit coupling, with no atom moved.", "The crystal has an inversion, which with time reversal keeps every level twofold, so no band's spins are split.", "Coordinates of k are in the reciprocal axes of the conventional cell.", "The remaining notes are on the crystal's structure and ground state.", "r²SCAN leaves the 4f electron of trivalent Ce at the Fermi level, which can make an insulator a metal. A partly filled 4f shell has several states in r²SCAN, and a calculation can end in one that is up to 0.1 eV per atom above the lowest.", "r²SCAN puts Cu's and Ag's filled d levels too high, so such a compound's gap is typically 0.6 to 1.1 eV too narrow, and can close."], "caution": "Some of these results are doubtful; see the notes after them.", "values": {"r²SCAN_gap_without_the_coupling_eV": 0.23, "r²SCAN_gap_with_the_coupling_eV": 0.13, "valence_top_at": "Γ", "conduction_bottom_at": "zone-boundary point k = (0.5, 0.5, 0)", "valence_spin_splitting_meV": 0, "valence_spin_splitting_coefficient_α_eV_Å": 0, "conduction_spin_splitting_meV": 0, "conduction_spin_splitting_coefficient_α_eV_Å": 0}, "structure": {"cell": {"a": 14.633, "b": 4.027, "c": 7.544, "beta": 113.29}, "sites": [["Na", "4i", 0.1336, 0, 0.5692], ["Ce", "2a", 0, 0, 0], ["Cu", "4i", 0.3151, 0, 0.0062], ["Se", "4i", 0.2114, 0, 0.2035], ["Se", "4i", 0.4841, 0, 0.2551]], "relaxed_in": "r²SCAN", "starting_structure": "a calculated one from the Alexandria database"}, "ground_state": {"method": "r²SCAN", "program": "dft", "energy_above_hull_meV_per_atom": 6, "magnetic_order": "none"}, "notes_on_the_results": {"notes": ["In so narrow a gap the coupling may have inverted the bands, which this calculation doesn't check.", "Without the coupling, neither edge is a threefold level that lies clear of the other bands, so no split-off energy is given.", "The remaining notes are on the crystal's structure and ground state.", "Its Ce comes out tetravalent, with no moment, which is doubtful in a compound without N, O, F or Cl: in our tests Ce was trivalent in all 30 such compounds that had a gap and a measured structure, though most of their formulas ask for that. So the real crystal, if it exists, may have moments on Ce, and then a narrower gap or none, whatever the method's usual error."]}, "run_times": {"this_property": ["r²SCAN+SOC single point with band energies (9 atoms, 80 k-points, with a search for the band edges over many further k-points): 28 s on 16 vCPUs (Intel Xeon)."]}}